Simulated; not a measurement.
{"formula": "Sn2ClF3", "space_group": "P2_13", "property": "effective masses", "method": {"name": "r²SCAN without spin–orbit coupling or phonons, as the bare bands' conductivity masses, averaged over each edge's carriers at 300 K", "program": "The DFT code and BoltzTraP2 26.3.1", "known_error": "In our tests against HSE06 with spin–orbit coupling, r²SCAN's mean masses were 8% off for the electrons of 12 semiconductors and 13% off for the holes of nine, which were mostly too light."}, "notes": ["The distance to the next band is the least at one k-point, among the states within 0.1 eV of the edge.", "Spin–orbit coupling on its heavy atoms can change the masses markedly.", "Coordinates of k are in the reciprocal axes of the conventional cell.", "The remaining notes are on the crystal's structure and ground state.", "The gap of a halide in r²SCAN is typically 25 to 35% too narrow, by our tests."], "caution": "Some of these results are doubtful; see the notes after them.", "values": {"electron_mass_mₑ": 1.3, "electron_density_of_states_mass_mₑ": 2.6, "effective_density_of_conduction_states_at_300_K_per_cm3": 1.1e+20, "conduction_bottom_at": "near k = (0.04, 0.04, 0)", "distance_to_the_next_conduction_band_eV": 0.0, "hole_mass_mₑ": 1.3, "hole_density_of_states_mass_mₑ": 7.4, "effective_density_of_valence_states_at_300_K_per_cm3": 5.1e+20, "valence_top_at": "near k = (0.4, 0.4, 0.4)", "distance_to_the_next_valence_band_eV": 0.0}, "structure": {"cell": {"a": 7.828}, "sites": [["Sn", "4a", 0.0994, 0.0994, 0.0994], ["Sn", "4a", 0.4328, 0.4328, 0.4328], ["Cl", "4a", 0.7608, 0.7608, 0.7608], ["F", "12b", 0.1168, 0.1243, 0.3687]], "relaxed_in": "r²SCAN", "starting_structure": "a measured one from the Crystallography Open Database"}, "ground_state": {"method": "r²SCAN", "program": "dft", "energy_above_hull_meV_per_atom": 0, "magnetic_order": "none"}, "notes_on_the_results": {"notes": ["The valence band comes within 0.02 eV of its top at a point near k = (0.47, 0.47, 0.47) too.", "HSE06 puts the conduction bottom at Γ, so the electrons' masses may differ from these.", "HSE06 puts the valence top at Γ, so the holes' masses may differ from these.", "The remaining notes are on the crystal's structure and ground state.", "The crystal's relaxation began in space group P2_12_12_1 with 24 atoms in the primitive cell, and ended within 0.03 Å of the higher symmetry of space group P2_13.", "Learned potentials relaxed some other structures of this formula and put them higher, and DFT didn't calculate them, so one may still be lower."]}, "run_times": {"this_property": ["r²SCAN single point with band energies, 6 runs (24 atoms, 3×3×3 k-mesh): from 19 s (bands at 32 k-points) to 86 s (bands at 320 k-points) on 16 vCPUs (AMD EPYC), summing to 6.0 min.", "r²SCAN single point with band energies (24 atoms, 3×3×3 k-mesh, bands at 2 k-points): 22 s on 4 vCPUs (AMD EPYC).", "BoltzTraP2, band interpolation and Boltzmann transport (24 atoms, 10 bands, 682 irreducible k-points): 11 s on 4 vCPUs (AMD EPYC).", "Together these used 98 vCPU-minutes."]}}